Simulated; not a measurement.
{"formula": "MoP4", "space_group": "C2/c", "property": "optical response and colour of a metal", "method": {"name": "r²SCAN", "program": "dft", "known_error": "In our tests on 21 metals, its reflectance near 633 nm missed the measured one by 4 percentage points in the median, but by 19 to 28 in copper, TiN and AuAl₂, and in an earlier test by 38 in VN."}, "notes": ["The spectrum is that of independent particles, without local fields or spin–orbit coupling. The free electrons' damping isn't calculated, but taken as 0.1 eV. The transitions between bands are smeared by 0.1 eV, and their lifetimes, which would smooth peaks and dips, are left out.", "A reflectance is a flat surface's at normal incidence, and the colour is that of its mirror reflection in daylight. They and ε are means over polarisations. The film is free-standing and has that mean ε, and the sunlight is AM1.5G. The sphere is far smaller than the wavelength, and a value for a range is a mean over photon energy. The dip is the lowest clear local minimum from 390 to 750 nm, and its place is only rough.", "The remaining notes are on the crystal's structure and ground state.", "The measured crystal that matches it was made under high pressure, and may be only metastable at normal pressure."], "caution": "Some of these results are doubtful; see the notes after them.", "values": {"unscreened_plasma_energy_of_free_electrons_eV": null, "polarisation_of_plasmon_and_onset": "none, as they are those of the mean ε", "lowest_plasmon_eV": null, "interband_onset_eV": null, "reflectance_percent": {"450 nm": 42, "550 nm": 43, "633 nm": 46, "650 nm": 46}, "permittivity_at_633_nm": {"ε1": 17, "ε2": 15}, "dip_in_reflectance": {"wavelength_nm": 440, "reflectance_percent": 41}, "interband_ε2": {"0.5 eV": 1.8, "0.75 eV": 4.3, "1 eV": 4.3, "1.25 eV": 5.3, "1.5 eV": 10, "2 eV": 15, "3 eV": 12, "5 eV": 17}, "colour_CIELAB": {"L*": 72, "a*": 1, "b*": 2, "C*": 3}, "sunlight_absorbed_by_an_opaque_piece_percent": 56, "daylight_through_a_10_nm_film_percent": 30, "width_of_hyperbolic_range_eV": 0.0, "absorption_of_a_small_sphere_in_water_um2_per_um3": {"400 to 700 nm": 6.7, "700 to 1350 nm": 1.4}, "mean_interband_ε2_from_800_to_2500_nm": 5.2}, "structure": {"cell": {"a": 5.324, "b": 11.167, "c": 5.861, "beta": 110.79}, "sites": [["Mo", "4e", 0, 0.0595, 0.25], ["P", "8f", 0.222, 0.2769, 0.811], ["P", "8f", 0.2207, 0.4064, 0.3164]], "relaxed_in": "r²SCAN", "starting_structure": "a measured one from the Crystallography Open Database"}, "ground_state": {"method": "r²SCAN", "program": "dft", "energy_above_hull_meV_per_atom": 0, "magnetic_order": "none"}, "notes_on_the_results": {"notes": ["In this method it is a semimetal, whose few free carriers depend on how the Fermi level is smeared. Their plasma energy comes out about 1.0 eV (1.1 along b, 1.0 at 53° from c and 0.9 at 32° from a), which is too rough to count as a value, and the plasmon gets none either.", "Up to 8 eV, the mean ε₂ of the transitions between bands has local peaks of 15 at 1.9 eV and 22 at 4.2 eV. It is already over 1 at 0.3 eV, the lowest energy that is looked at, so no onset is given.", "At 633 nm, depending on the polarisation, the reflectance runs from 41 to 50%, a contrast of 9 points.", "The absorption of a small sphere of it in water has no strong, clear peak between 0.5 and 5 eV, but rises to 29 μm² per μm³ by 5 eV. The sphere's plasmon needs ε₁ near −3.5 and a small ε₂.", "From 4.52 eV to 5.54 eV, ε₁ is negative for one polarisation and positive for another. But to count as hyperbolic it has to be larger in size than ε₂ in both, and no such range is 0.05 eV wide. Within that stretch it comes nearest at 5.11 eV, where ε is −3.7 + 16i along b and 3.9 + 17i at 32° from c."]}, "run_times": {"this_property": ["r²SCAN single point with independent-particle optics (10 atoms, 384 k-points, 59 empty bands): 18 min on 16 vCPUs (Intel Xeon)."]}}